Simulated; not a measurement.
{"formula": "Ga2SiSe", "space_group": "I-42d", "property": "band gap under pressure", "method": {"name": "r²SCAN, from cells of slightly less and more volume with the shape and atoms relaxed, at 0 K", "program": "dft", "known_error": "In our tests of r²SCAN on nine mostly stiff crystals without moments, the gap's dE/d ln V was on average 1.0 eV from the measured one and its dE/dP 7 meV per GPa, though a soft crystal's error per GPa can be many times that."}, "notes": ["The remaining notes are on the crystal's structure and ground state.", "The gap in r²SCAN is typically 20 to 30% too narrow, by our tests."], "structure": {"cell": {"a": 5.679, "c": 11.481}, "sites": [["Ga", "8d", 0.2233, 0.25, 0.125], ["Si", "4a", 0, 0, 0], ["Se", "4b", 0, 0, 0.5]], "relaxed_in": "r²SCAN", "starting_structure": "a calculated one from the Alexandria database"}, "values": {"gap_slope_with_pressure_meV_per_GPa": 26.0, "gap_slope_with_log_volume_eV": -1.66, "least_direct_gap_slope_with_log_volume_eV": -5.95, "hydrostatic_bulk_modulus_GPa": 63.9}, "ground_state": {"method": "r²SCAN", "program": "dft", "energy_above_hull_meV_per_atom": 37, "band_gap_eV": 1.39, "magnetic_order": "none"}, "notes_on_the_results": {"notes": ["With 2% less and more volume (steps of 0.02 in ln V), and the shape and atoms relaxed, the pressure changes by +1.33 and −1.22 GPa, which is a bulk modulus of 63.9 GPa. Each 1% of volume changes a by 0.34% and c by 0.32%.", "The r²SCAN gap changes by +33 meV when squeezed and by −33 meV when stretched, so dE/d ln V is −1.66 eV and dE/dP is 26.0 meV per GPa.", "The least direct gap changes by +119 meV when squeezed and by −119 meV when stretched, so its dE/d ln V is −5.95 eV and its dE/dP is 93.0 meV per GPa."]}, "run_times": {"this_property": ["r²SCAN relaxation in a fixed cell, 5 runs (8 atoms, 200 k-points): from 12 s (1 step) to 21 s (3 steps) on 4 vCPUs (AMD EPYC), summing to 78 s.", "r²SCAN single point with band energies, 3 runs (8 atoms, 75 k-points, bands at 37 k-points): 10 to 11 s each on 4 vCPUs (AMD EPYC), summing to 32 s.", "Together these used 7.3 vCPU-minutes."]}}